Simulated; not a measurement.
{"formula": "BaLaPt8B2", "space_group": "P6/mmm", "property": "orbital make-up of the electronic states", "method": {"name": "r²SCAN, with Löwdin's projections of the states", "program": "our DFT code", "known_error": "In our tests on 61 crystals, our DFT code and VASP agreed within 0.05 eV on a centre and 1 point on a share nine times in ten, but another choice of orbitals often changes a share by 10 to 60% of itself, and typically moves a centre by 0.1 eV, or by 0.3 for an early metal's d and 0.7 for a metal's p."}, "notes": ["Our DFT code projects the states on free atoms' orbitals, made orthogonal by Löwdin's method, and our own script averages over energy, so counts and shares are approximate.", "A shell's centre is the mean energy of the middle 80% of its filled states, over all its element's atoms, and its marks are the means around their 10% and 90% points. Its count includes its share of the bonds, so a formally empty shell has one too.", "Energies are from the Fermi level, and states are counted down to −12 eV, or −17 for Ba 5p, La 5d and B 2p. A shell may have gaps between its marks, so its centre is a mean and needn't be a level. Weight in a distant band can pull a mark far out, and the centre too.", "Densities of states are of both spins, and are converged to about 5%, except beside narrow peaks and in dips. Those at the Fermi level are averaged over about 0.1 eV, so beside a steep edge they take in its tail.", "The rest of the states lies in shells that aren't named, such as most elements' outer s, or in no orbital, as between the atoms. Most metals' empty p shells aren't projected on, so their neighbours' counts and shares take in part of that weight.", "The empty d shell of Ba is projected on for the shares, and not for the counts.", "The d shells of Ba and La are wide enough to take in part of the neighbours' states, so their weight in the filled states and at the Fermi level can be too high.", "The f shell of La is empty in the free atom, so its count is mixed in from other states, and its weight in the filled states and at the Fermi level depends much on the projection.", "These states are calculated without spin–orbit coupling, which would split Ba 5p and Pt 5d."], "values": {"filled_shells": {"Ba 5p": {"electrons_per_atom": 5.9, "centre_eV": -12.75, "lower_mark_eV": -12.9, "upper_mark_eV": -11.3}, "La 5d": {"electrons_per_atom": 2.0, "centre_eV": -4.12, "lower_mark_eV": -8.4, "upper_mark_eV": -1.3}, "La 4f": {"electrons_per_atom": 0.2, "centre_eV": -3.04, "lower_mark_eV": -5.8, "upper_mark_eV": -1.1}, "Pt 5d": {"electrons_per_atom": 9.0, "centre_eV": -3.38, "lower_mark_eV": -6.0, "upper_mark_eV": -1.0}, "B 2p": {"electrons_per_atom": 2.5, "centre_eV": -5.25, "lower_mark_eV": -7.6, "upper_mark_eV": -1.2}}, "states_at_the_fermi_level_per_eV_per_atom": 0.28, "mean_states_per_eV_per_atom_in_ranges_from_the_fermi_level": {"−1.5 to 0 eV": 0.83, "−0.3 to 0 eV": 0.38, "0 to 0.3 eV": 0.27, "0 to 1.5 eV": 0.34}, "shares_at_the_fermi_level_percent": {"Pt 5d": 55, "B 2p": 9, "La 5d": 6, "Ba 5d": 4, "La 4f": 1, "the rest": 25}, "states_at_the_fermi_level_per_eV_per_atom_of_its_element": {"Ba 5d": 0.12, "La 5d": 0.2, "La 4f": 0.027, "Pt 5d": 0.23, "B 2p": 0.16}}, "structure": {"cell": {"a": 5.581, "c": 7.591}, "sites": [["Ba", "1a", 0, 0, 0], ["La", "1b", 0, 0, 0.5], ["Pt", "2c", "1/3", "2/3", 0], ["Pt", "6i", 0.5, 0, 0.3023], ["B", "2d", "1/3", "2/3", 0.5]], "relaxed_in": "r²SCAN", "starting_structure": "a calculated one from the Open Quantum Materials Database"}, "ground_state": {"method": "r²SCAN", "program": "our DFT code", "energy_above_hull_meV_per_atom": 13, "magnetic_order": "none"}, "notes_on_the_results": {"notes": ["Within 1.5 eV of the Fermi level the density of states, per eV and atom and averaged over about 0.1 eV, is highest (1.14) at −0.80 eV. It stays above half of that from −1.68 to −0.33 eV, which reaches beyond those 1.5 eV. Within 1.5 eV of the Fermi level it is lowest (0.24) at +1.35 eV."]}, "run_times": {"this_property": ["Our DFT code, r²SCAN single point with density of states, 2 runs (12 atoms, 320 k-points, 1,764-point k-mesh for the density of states): 18 to 19 s each on 16 vCPUs (AMD EPYC).", "Of these, the runs added for the analysis of the shells (methods run: r²SCAN) used 4.8 vCPU-minutes.", "Of these, the runs added for the analysis of the Fermi level (methods run: r²SCAN) used 5.1 vCPU-minutes.", "A calculation may also rest on runs that weren't added for it."]}}